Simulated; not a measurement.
{"formula": "EuAuGe", "space_group": "Imm2", "property": "phonon-limited electrical resistivity", "method": {"name": "Harmonic phonons and their coupling to each spin's electrons by linear response in PBEsol, without spin–orbit coupling, and then the Boltzmann equation with the spins held in the ground state's order, whose result our own script scales to the converged plasma energies", "program": "dft", "known_error": "It leaves out magnons and disorder of the spins, and in our tests it gave 0.24 to 0.79 times the measured resistivities of seven magnets that are ordered at 300 K, and Fe's current a polarisation of 21%, against 77% measured in a film (arXiv:2412.20531), but no crystal in those tests has f electrons among its bands."}, "notes": ["The mesh of phonons stands for a supercell 12 Å wide.", "The resistivity that is given without an axis is the inverse of the conductivity's mean over directions, any mean free path is a mean too, and each plasma energy a root mean square.", "Magnons and disorder of the spins are left out. They add to the resistivity and mix the two spins' currents, the more so the nearer the ordering temperature is, which isn't calculated here. PBEsol treats the f electrons of Eu as ordinary band electrons, which is wrong where they are nearly localised. Spin–orbit coupling, which mixes the spins, is left out too, and may matter with Au.", "A magnet's phonons are interpolated plainly, with no correction from the mesh for the Fermi surface, which can put λ a fifth or more off.", "These numbers are for spins that are held in order, which can itself make directions differ. If the real crystal orders only below 300 K, or not at all, then at 300 K its current isn't polarised, and any disordered moments may scatter more than the phonons do.", "It's in PBEsol since we don't run r²SCAN's linear response on magnets.", "The remaining notes are on the crystal's structure and ground state.", "r²SCAN puts Eu's filled 4f levels too high, which narrows the gap of a compound of divalent Eu or closes it, and its volume can be 5% too small.", "r²SCAN can choose the wrong magnetic order in a metal."], "caution": "Some of these results are doubtful; see the notes after them.", "structure": {"cell": {"a": 4.59, "b": 7.388, "c": 7.875}, "sites": [["Eu", "2a", 0, 0, 0], ["Eu", "2b", 0, 0.5, 0.0732], ["Au", "4d", 0, 0.2177, 0.371], ["Ge", "4d", 0, 0.3116, 0.7026]], "relaxed_in": "r²SCAN", "starting_structure": "a measured one from the Crystallography Open Database"}, "values": {"resistivity_300K_microohm_cm": 40, "resistivity_by_axis_300K_microohm_cm": {"a": 32, "b": 42, "c": 49}, "current_weighted_mean_free_path_300K_nm": 8.1, "currents_spin_polarisation_towards_the_majority_percent": 2, "largest_size_of_that_polarisation_along_any_direction_percent": 16, "carriers_by_spin": {"majority": {"plasma_energy_eV": 1.9, "states_at_fermi_level_per_eV_per_atom": 0.53, "electron_phonon_coupling_lambda": 0.23, "transport_electron_phonon_coupling": 0.24}, "minority": {"plasma_energy_eV": 2.0, "states_at_fermi_level_per_eV_per_atom": 0.15, "electron_phonon_coupling_lambda": 0.27, "transport_electron_phonon_coupling": 0.29}}}, "measured": ["The measured Curie temperature is 34 K, by magnetic susceptibility (Pöttgen, Journal of Materials Chemistry, 1995)."], "ground_state": {"method": "r²SCAN", "program": "dft", "energy_above_hull_meV_per_atom": 0, "magnetic_order": "ferromagnetic"}, "notes_on_the_results": {"notes": ["The values aren't for the structure given, but for the one to which it relaxes again in PBEsol, where its volume is 4.3% smaller. The moments within its atoms' spheres are 2% below the ground state's, and its net moment is 7.02 μB per formula unit, against the ground state's 7.08.", "The current is shared between the spins by Ziman's formula, as if only phonons scattered, and no collision flipped a spin. Its polarisation is then +2% in the mean over directions, and runs from −13% to +16% with the direction.", "Any mean free path isn't scaled to the converged plasma energies, and its convergence wasn't checked. With an eighth of the points on the mesh for the Fermi surface, the resistivity differs by up to 2%. For any spin that carries much of the current, the full mesh's density of states is within 3% of the converged one. The phonons' own mesh wasn't refined. At q = (0, 0.5, 0.5) and q = (0.5, 0, 0.5) in the reciprocal axes of the cell that is given, where a distortion would double the primitive cell, the phonons are merely interpolated, so an instability there could be missed.", "The remaining notes are on the crystal's structure and ground state.", "Spin–orbit coupling takes the ground state's density of states at the Fermi level from 0.45 to 0.58 per eV per atom."]}, "run_times": {"this_property": ["PBEsol single point, 2 runs (6 atoms, spin-polarised): 13 s (75 k-points) and 51 s (768 k-points) on 4 vCPUs (AMD EPYC).", "PBEsol relaxation (6 atoms, 288 k-points, spin-polarised, 6 steps): 17 s on 16 vCPUs (AMD EPYC).", "PBEsol DFPT electron–phonon coupling with its ground state and Boltzmann resistivity (6 atoms, 432 k-points, 16-point q-mesh, 8,192-point fine k- and q-mesh, spin-polarised): 49 min on 60 vCPUs (Intel Xeon).", "Together these used 49 vCPU-hours."]}}